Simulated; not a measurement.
{"formula": "MnRhGe", "space_group": "P6_3/mmc", "property": "electric field gradients and quadrupole couplings", "method": {"name": "r²SCAN", "program": "dft", "known_error": "In our tests on 74 crystals, none a known magnet or with a U, 83 quadrupole couplings lay typically 10% from the measured ones, but small ones can be far off, and in four salts with nearly degenerate d orbitals Fe's Mössbauer splittings were mostly 1.6 to 3 times too large."}, "notes": ["The gradients are for atoms at rest. Vzz is the tensor's principal value of largest size. A coupling is the size of eQVzz/h, for the isotope's tabulated quadrupole moment Q (Stone, IAEA, INDC(NDS)-0833, 2021).", "The gradients are those of the magnetic state, whose order, uneven filling of the orbitals or slight distortion can give a site a gradient or an asymmetry that the structure's symmetry forbids. Where it makes a site's atoms differ, the largest is given. An NQR line leaves out the hyperfine field of that order, which would split it.", "The remaining notes are on the crystal's structure and ground state.", "The crystal lies 69 meV per atom above another structure of this formula, a measured one (COD 1535989) in space group Ima2.", "r²SCAN can give a metal moments that are too large, or that the real one lacks, and can choose the wrong order.", "r²SCAN's large moments on Mn made several metals' volumes over 5% too large in our tests."], "caution": "Some of these results are doubtful; see the notes after them.", "structure": {"cell": {"a": 4.259, "c": 5.497}, "sites": [["Mn", "2a", 0, 0, 0], ["Rh", "2c", "1/3", "2/3", 0.25], ["Ge", "2d", "1/3", "2/3", 0.75]], "relaxed_in": "r²SCAN", "starting_structure": "a guess, made by putting other elements into a known structure and scaling its cell"}, "values": {"sites": {"Mn": {"Vzz_1e21_V_per_m2": -0.25, "asymmetry": 0.0, "Vzz_axis": "along c (towards a neighbouring Mn)", "isotope": "55Mn", "quadrupole_coupling_size_MHz": 2.02, "highest_NQR_line_MHz": 0.607}, "Rh": {"Vzz_1e21_V_per_m2": 7.35, "asymmetry": 0.0}, "Ge": {"Vzz_1e21_V_per_m2": 12.2, "asymmetry": 0.0, "isotope": "73Ge", "quadrupole_coupling_size_MHz": 57.6, "highest_NQR_line_MHz": 9.6}}}, "ground_state": {"method": "r²SCAN", "program": "dft", "energy_above_hull_meV_per_atom": 69, "magnetic_order": "ferromagnetic"}, "notes_on_the_results": {"notes": ["By Löwdin's projections, Mn's d orbitals hold 5.57 electrons, and dxy + dx²−y² − (dxz + dyz)/2 − dz² is −0.02, with z along the axis of Vzz. These counts move charge from anions to cations, so they compare only between sites with like neighbours, and to about 0.03 electron. A positive imbalance makes Vzz more positive, but uneven p orbitals, which aren't counted, often outweigh it.", "At Rh and Ge, a coarser mesh of k-points may change the gradient by up to a quarter, or by 0.04 × 10²¹ V/m² where it is small."]}, "run_times": {"this_property": ["r²SCAN single point with electric field gradients, 2 runs (6 atoms, spin-polarised): 40 s (2,700 k-points) and 50 s (5,415 k-points) on 16 vCPUs (Intel Xeon).", "r²SCAN single point (6 atoms, 1,440 k-points, spin-polarised): 1.9 min on 4 vCPUs (Intel Xeon).", "Together these used 32 vCPU-minutes."]}}